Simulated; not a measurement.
{"title": "A matched pair for the selective deposition of Mo: MoCl₅, with no inhibitor, on O-covered W and on SiO₂", "precursor": "MoCl₅ [molybdenum pentachloride]", "co-reactant": "H₂ [hydrogen]", "series": ["Selective deposition: MoCl₅ [molybdenum pentachloride], with no inhibitor, on two surfaces. The first is each member in turn, and the second is amorphous SiO₂ with 4.1 OH per nm²", "Selective deposition: each precursor, with no inhibitor, on two surfaces. The first is W(110), with half a layer of O in threefold hollows (2×1), and the second is amorphous SiO₂ with 4.1 OH per nm²"], "method": "Plane-wave PAW DFT, on periodic slabs. Learned potentials quenched any glass and proposed the poses and paths, and r²SCAN+rVV10 refined the lowest, so it gives the structures, bond lengths and charges. The other functionals' energies are single points on those structures, with hybrids only where the slab has a gap. A lower pose or path may exist, and only a few sorts of first reaction were searched.", "known_errors": "Such calculations failed our test of whether they predict a measured selectivity. A kinetic rule, which we fixed beforehand, turned their energies into a call of growth on one surface, on the other, or with no selectivity. It was right for 22 of 50 published cases (44%), where always saying “no selectivity” is right for 25. Of the 25 selective cases it got 6 and had 3 backwards, and it called 9 of the other 25 selective. Where all the functionals agreed it was right for 19 of 38. On 24 further cases it got 11, as does that same guess. This tests the slabs, the energies and that rule together, and says nothing of any one energy's accuracy. The simpler comparisons of rates that are given here weren't tested themselves, and neither they nor the methods' agreement should be read as a forecast of whether or where a film grows. Each surface is one small, ideal patch, which is taken to stay as it is. A rate is that of the most reactive site that was found, however scarce, so a face with few such sites can seem as reactive as one with many. Steps, grain boundaries, dirt, later reactions, the precursor's decomposition in the gas and the growth of nuclei are left out, so a ratio of first steps' rates isn't a film's selectivity. This method's transition states missed our check against measurements: r²SCAN+rVV10 put 18 of 19, mostly of small molecules on silicon and metals, lower against the gas than experiments do, and was off by 0.38 eV on average (76% of their mean size, or 3.7 decades in a rate at 250 °C), and rev-vdW-DF2 by 0.30 eV (59%). A second check judged r²SCAN+rVV10's mean errors by pass marks that we fixed beforehand. Its measurements are mostly of small molecules, and its desorptions mostly of weakly bound ones, near 200 K. The 55 free-energy barriers to desorption from metals were 22% off, mostly too high, which passes, but is no better than guessing one value for all (rev-vdW-DF2 was 30% off, mostly too low, and misses). Without Au and Ag r²SCAN+rVV10's error is 32%, which would miss. The 31 on bare oxides and graphite were 18% off, which passes (rev-vdW-DF2 was 29% off, and misses). The 20 prefactors of desorption were 1.5 decades off, mostly too high, which only just passes, but is no better than guessing one value for all. The 16 free-energy barriers to a first reaction on metals were 26% off, mostly too low, which misses (rev-vdW-DF2 was 26% off, mostly too low, and misses). The 14 free-energy barriers to a layer's decomposition on metals were 51% off, mostly too high, which misses, and is no better than guessing one value for all (rev-vdW-DF2 was 50% off, and misses). The worst was four times too high, in a perfect layer that left its fragments no free site, and 3 more layers gave no value. The 10 chances that a precursor reacts at a collision were 4.2 decades off, too high in 8, which misses, and is no better than guessing one value for all (rev-vdW-DF2 was 4.0 decades off, too high in 8, and misses). About half of those references are our estimates from the dose that saturates a face, whereas the calculation is for its best site. The 12 chances that H₂ or CH₄ reacts at a collision with a metal were 1.6 decades off, too high in 12, which passes (rev-vdW-DF2 was 1.0 decades off, too high in 10, and passes). The 43 full layers' densities were 27% off, which misses. On metals the outcome was right for 42 of 43 molecules that react on heating, and 18 of 27 that leave whole, which misses. Another 5 of its slowest cases hadn't ended. No rate was checked for a precursor of Mo, Ru or Hf, on a native oxide, or for any precursor on a layer. The SiO₂ slab isn't in its lowest form. The values here count from the slab as it was prepared, unless they say otherwise.", "definitions": "Energies are electronic ones, in eV, with no zero-point term. A binding energy, a top and a reaction energy count from the surface and the molecule apart, and are negative where they lie lower. A reaction's top is its highest saddle, or what stands in for one, and its products may lie higher still. Its barrier is that top above the whole molecule's bound state, as it's given. No barrier was searched between that state and the gas or a path's start, so the desorption barrier is taken as the binding's size. A reaction's values are those of the site where its path was followed, and its product may lie lower at another. A table of the fastest reaction's rates takes each method's own fastest at each temperature. A star marks what is bound to the surface, and ·H a molecule or ligand that has taken up a hydrogen.", "rates": {"about": "Rates are by transition-state theory, from each named method's energies on r²SCAN+rVV10's structures, with a value for each temperature. The spread is the range of the methods' logarithms. rev-vdW-DF2 and optB88-vdW are close kin, so their agreement shows little. Gases are ideal, with their translation, rigid rotation, symmetry number and spin. Calculated vibrations are r²SCAN+rVV10's harmonic ones, of the whole molecule and of the surface's light atoms that it engages. A small imaginary one counts as real, and any under 50 cm⁻¹ is raised to that. Estimated vibrations come from a rule of ours, which turns a gas's rigid motions into soft vibrations and is fitted to calculated ones, so their prefactors are only typical ones. On 919 calculated states, most of them outside that fit, it misses the free energy's thermal part by 12% on average (about 13-fold in a rate at 280 °C), and by far more with bulky ligands, so it's shifted to match a like calculated state where there is one. Where H₂ meets a precursor's fragment, the estimate for a top or an added product is instead the median of the like calculated ones, which misses those by 7% on average. Every site is taken to cover 0.2 nm², to match the calculated one, to ignore its neighbours and to trap each molecule that strikes it while it's empty. Desorption follows from that by detailed balance. “At once” marks a constant over kT/h, about 10¹³ s⁻¹, where this theory fails and no spread is given. A reaction's rate is how fast an unreacted site is converted for good, if that were its only reaction. A product can fall back until its by-product leaves, or until a further step uses it up, which is assumed to take a second. Only the time that a site spends unreacted is counted, so a rate can exceed that step's. A reaction with no barrier, whose product lies below the bound molecule, is taken straight from the gas, with no wait as that molecule, so its rate is an upper limit. An H atom that splits off an arriving molecule on a metal is assumed not to return. The rate includes the wait for a molecule, so it can't exceed the collisions, and methods that all reach that limit may still differ on the barrier. Tunnelling, other conformers and a weakly bound molecule's free gliding are left out, so the spread isn't the whole error. These are single steps on an ideal face, and not rates of growth.", "celsius": [250, 400, 550], "pressures_Pa": {"precursor": 10, "co-reactant": 100}}, "surfaces": {"O-covered W": {"is": "W(110), with half a layer of O in threefold hollows (2×1)", "work_function_eV": {"r²SCAN+rVV10": 5.13}}, "SiO₂": {"is": "amorphous SiO₂ with 4.1 OH per nm²", "note": "This is one patch of 1.5 nm² of one glass, whose sites differ from each other and from other patches'. It has strained small rings, and hollows about 5 Å deep.", "slab's_band_edges_from_the_vacuum_eV": {"r²SCAN+rVV10": {"highest_filled": -8.15, "lowest_empty": -1.93}, "HSE06-D3(BJ)": {"highest_filled": -9.09, "lowest_empty": -1.75}}}}, "precursor_on_the_clean_surfaces": {"O-covered W": {"cell": "1.13 nm², 72 atoms before the gas, 3×3 k-points and 540 eV", "whole_molecule": {"held_by": "3 bonds between its Cl and the face's W", "shortest_distances_Å": {"its Cl to the face's W": 2.52}, "its_most_stretched_bond": "Mo–Cl, by 20%", "bader_charge_of_the_bound_molecule_e": -0.66, "binding_energy_eV": {"r²SCAN+rVV10": -2.44, "rev-vdW-DF2": -1.87, "optB88-vdW": -1.98, "spread": "0.57 eV (23%)"}, "vibrations": "calculated", "desorption": {"log10_prefactor_per_second_at_400_C": 17.0, "log10_rate_constant_per_second": {"r²SCAN+rVV10": [-5.1, -0.2, 2.9], "rev-vdW-DF2": [0.4, 4.1, 6.4], "optB88-vdW": [-0.7, 3.3, 5.7], "spread": [5.5, 4.3, 3.5]}}}, "fastest_reaction_by_r²SCAN+rVV10_at_400_C": {"equation": "MoCl₅ → MoCl₄* + Cl* (one of its paths)", "doubts": ["Some of these results are doubtful; see the notes after them."], "sort": "a reaction in which its Mo–Cl bond parts", "bader_charge_of_the_gas's_atoms_at_its_end_e": -0.79, "reaction_energy_eV": {"r²SCAN+rVV10": -3.96, "rev-vdW-DF2": -3.19, "optB88-vdW": -3.28, "spread": "0.77 eV (19%)"}, "vibrations": "calculated", "notes_on_the_results": {"doubts": ["No barrier was found on the path to its product, so its rate is an upper limit."]}}, "log10_rate_of_the_fastest_reaction_per_site_per_second": {"r²SCAN+rVV10": [4.1, 4.1, 4.0], "rev-vdW-DF2": [4.1, 4.1, 4.0], "optB88-vdW": [4.1, 4.1, 4.0], "spread": [0.0, 0.0, 0.0]}, "other_reactions": [{"equation": "MoCl₅ → MoCl₄* + Cl* (one of its paths)", "doubts": ["Some of these results are doubtful; see the notes after them."], "r²SCAN+rVV10": {"top_eV": -2.37, "reaction_energy_eV": -3.87}, "notes_on_the_results": {"doubts": ["Its saddle is very loose, or another motion's."]}}]}, "SiO₂": {"cell": "1.45 nm², 101 atoms before the gas, 1×1 k-points and 540 eV", "whole_molecule": {"held_by": "1 bond between its Mo and the face's O and 1 hydrogen bond between its Cl and the face's H", "shortest_distances_Å": {"its Mo to the face's O": 2.28, "its Cl to the face's H": 2.11}, "bader_charge_of_the_bound_molecule_e": -0.04, "binding_energy_eV": {"r²SCAN+rVV10": -1.08, "rev-vdW-DF2": -0.9, "optB88-vdW": -1.18, "HSE06-D3(BJ)": -1.15, "spread": "0.28 eV (26%)"}, "vibrations": "calculated", "desorption": {"log10_prefactor_per_second_at_400_C": 17.6, "log10_rate_constant_per_second": {"r²SCAN+rVV10": [8.3, 10.4, 11.7], "rev-vdW-DF2": [10.0, 11.7, 12.8], "optB88-vdW": [7.4, 9.7, 11.1], "HSE06-D3(BJ)": [7.6, 9.9, 11.3], "spread": [2.6, 2.0, 1.7]}}}, "fastest_reaction_by_r²SCAN+rVV10_at_400_C": {"equation": "O–H* + MoCl₅ → O–MoCl₄* + HCl", "doubts": ["Some of these results are doubtful; see the notes after them."], "sort": "exchange of its Cl with the face's O–H", "lengths_at_its_top_Å": {"O–H, parting": 1.83, "H–Cl, forming": 1.31, "Mo–O, forming": 1.96}, "barrier_eV": {"r²SCAN+rVV10": 0.66, "rev-vdW-DF2": 0.6, "optB88-vdW": 0.56, "HSE06-D3(BJ)": 0.64, "spread": "0.10 eV (15%)"}, "reaction_energy_with_the_by_product_in_the_gas_eV": {"r²SCAN+rVV10": -0.2, "rev-vdW-DF2": -0.15, "optB88-vdW": -0.4, "HSE06-D3(BJ)": -0.35, "spread": "0.25 eV (125%)"}, "the_same_with_the_product_settled_to_a_lower_form_which_the_rates_do_not_use_eV": {"r²SCAN+rVV10": -0.67, "rev-vdW-DF2": -0.5, "optB88-vdW": -0.65, "HSE06-D3(BJ)": -0.72, "spread": "0.22 eV (33%)"}, "desorption_barrier_of_the_by_product_eV": {"r²SCAN+rVV10": 0.34, "rev-vdW-DF2": 0.31, "optB88-vdW": 0.4, "HSE06-D3(BJ)": 0.37, "spread": "0.09 eV (26%)"}, "vibrations": "calculated", "log10_prefactor_per_second_at_400_C": 13.3, "notes_on_the_results": {"doubts": ["Another proposed path, which might be lower, came to nothing in DFT."]}}, "log10_rate_of_the_fastest_reaction_per_site_per_second": {"r²SCAN+rVV10": [3.1, 2.3, 1.8], "rev-vdW-DF2": [2.2, 1.6, 1.2], "optB88-vdW": [4.1, 3.7, 3.1], "HSE06-D3(BJ)": [3.8, 3.0, 2.4], "spread": [1.9, 2.1, 1.9]}, "other_reactions": [{"equation": "MoCl₅ → MoCl₄* + Cl*", "no_result": "DFT followed it, but its top, its product or its rate was unsound, so its values are left out. As calculated it wasn't clearly faster than those that are given, though it might be."}]}}, "co_reactant_on_the_clean_surface": {"O-covered W": {"cell": "1.13 nm², 72 atoms before the gas, 3×3 k-points and 540 eV", "whole_molecule": {"held_by": "no bond or hydrogen bond, going by distances", "shortest_distances_Å": {"its H to the face's W": 3.4}, "bader_charge_of_the_bound_molecule_e": 0.0, "binding_energy_eV": {"r²SCAN+rVV10": -0.06, "rev-vdW-DF2": -0.06, "optB88-vdW": -0.07, "spread": "0.01 eV"}, "vibrations": "calculated", "desorption": {"log10_prefactor_per_second_at_400_C": 11.2, "log10_rate_constant_per_second": {"r²SCAN+rVV10": [11.7, 11.6, 11.6], "rev-vdW-DF2": [11.8, 11.7, 11.6], "optB88-vdW": [11.6, 11.6, 11.5], "spread": [0.2, 0.1, 0.1]}}}, "fastest_reaction_by_r²SCAN+rVV10_at_400_C": {"equation": "H₂ → H* + H*", "doubts": ["Some of these results are doubtful; see the notes after them."], "sort": "a reaction in which its H–H bond parts", "lengths_at_its_top_Å": {"H–H, parting": 0.76}, "bader_charge_of_the_gas's_atoms_at_its_end_e": -0.85, "barrier_eV": {"r²SCAN+rVV10": 0.07, "rev-vdW-DF2": 0.11, "optB88-vdW": 0.13, "spread": "0.06 eV"}, "top_eV": {"r²SCAN+rVV10": 0.01, "rev-vdW-DF2": 0.06, "optB88-vdW": 0.05, "spread": "0.05 eV"}, "reaction_energy_eV": {"r²SCAN+rVV10": -1.09, "rev-vdW-DF2": -0.88, "optB88-vdW": -0.78, "spread": "0.31 eV (28%)"}, "vibrations": "calculated and estimated", "log10_prefactor_per_second_at_400_C": 10.4, "notes_on_the_results": {"doubts": ["By r²SCAN+rVV10 at 400 °C its H could return within a second, so its rate holds only if that H is carried off.", "Its saddle is very loose, or another motion's."]}}, "log10_rate_of_the_fastest_reaction_per_site_per_second": {"r²SCAN+rVV10": [4.3, 4.5, 4.6], "rev-vdW-DF2": [3.8, 4.1, 4.3], "optB88-vdW": [3.9, 4.1, 4.3], "spread": [0.5, 0.4, 0.3]}, "other_reactions": [{"equation": "H₂ → H* + H*, on the face's metal atoms", "r²SCAN+rVV10": {"top_eV": 0.0, "reaction_energy_eV": -1.1}}, {"equation": "H₂ → H* + H*, with one H going to the face's O", "doubts": ["Some of these results are doubtful; see the notes after them."], "r²SCAN+rVV10": {"top_eV": 0.83, "reaction_energy_eV": -0.19}, "notes_on_the_results": {"doubts": ["At 400 °C its product mostly falls back.", "Another proposed path, which might be lower, came to nothing in DFT."]}}]}}, "comparison": {"about": "These are calculated steps on ideal slabs, and no forecast of whether or where a film grows, even where the methods agree. A rule that we built on such steps called 22 of 50 published cases of selective deposition rightly (44%), where always saying “no selectivity” gets 25. What follows comes from the same states as the rates above. The precursor's uptake is how often an empty site gains it for at least a second. Where the bound molecule stays that long, every collision is assumed to count, less any that a calculated saddle before that state turns back. Otherwise it's the collisions times the chance of its likeliest reaction that leaves its central atom there. It has a range where a product can fall back or carry that atom off, or where the whole molecule, if it ignored its neighbours, would fill most sites but leaves within a second, as the further step that uses that state up takes a second or no time. Where r²SCAN+rVV10 has a by-product leave within that second, its calculated exit is the further step, and gives no range.", "log10_of_the_precursor's_uptake_on_O-covered W_over_that_on_SiO₂": {"r²SCAN+rVV10": [1.0, 1.8, 2.2], "rev-vdW-DF2": [2.0, 2.5, 2.8], "optB88-vdW": [0.0, 0.4, 1.0], "spread": [2.0, 2.1, 1.8]}, "at_400_C": "By r²SCAN+rVV10, on O-covered W the precursor binds by 2.4 eV and stays, and is assumed to be taken up at every collision, which is an upper limit, as any barrier on its way in is left out. On SiO₂ the precursor is taken up by reacting (O–H* + MoCl₅ → O–MoCl₄* + HCl), at about 10^2 s⁻¹. On SiO₂ that reaction may have an easier way than the one that is given, so the rate may be too low. Its calculated uptake is at least tenfold faster on O-covered W by r²SCAN+rVV10 and rev-vdW-DF2, but within tenfold on the two by optB88-vdW. It's over 1 s⁻¹ on both by all 3 methods."}, "run_times": {"about": "Measured hours of all the calculations that this pair draws on, most of which other records share. A card is a GPU.", "programs": ["dft", "dft", "PET-MAD-S 1.6.0", "simple-dftd3 1.7"], "r²SCAN+rVV10": {"core_hours": 1447.38}, "rev-vdW-DF2": {"core_hours": 60.89}, "optB88-vdW": {"core_hours": 61.75}, "HSE06-D3(BJ)": {"core_hours": 6.76, "card_hours": 0.06}, "ωB97M-V": {"core_hours": 2.57}, "searches, and other runs": {"core_hours": 128.15, "card_hours": 0.07}}}